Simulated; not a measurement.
{"material": "amorphous Zr₆₅Au₁₃Ni₁₂Si₁₀", "family": "amorphous metals", "design": {"base": "Zr", "second": "Si", "second_percent": 10, "third": "Ni", "third_percent": 12, "fourth": "Au", "fourth_percent": 13}, "nominal_atomic_percent": {"Au": 13.0, "Ni": 12.0, "Si": 10.0, "Zr": 65.0}, "method": "One cell of this glass, which learned potentials quenched from the melt and DFT then relaxed. One cell's values scatter about the glass's. So fast a quench leaves more disorder than a real glass has, and the composition may really crystallise or unmix. VASP then calculated the cells in r²SCAN at one k-point, without spin. A cell counts as relaxed if no force is over 0.15 eV/Å. For the moduli, our DFT code relaxed the atoms of this cell further, to a tolerance of 0.01 eV/Å, in r²SCAN at one k-point, at VASP's volume and with spin treated as in VASP. No atom moved by more than 0.05 Å. Our DFT code then relaxed the atoms again under each of six strains, at ±1%. A cell gives no moduli if an atom then moves by over 0.15 Å. One k-point is coarse for a metal, so a finer mesh could move the moduli either way. The moduli are Voigt's averages, an upper bound. Neighbours are counted within the mean of their solid-angle shells, and their means are over the atoms. The mean bond length averages each kind of bond's median. The formation energy is from the elements' crystals and molecules, whose runs had their own cutoff and k-meshes, with no correction.", "check_against_measurements": {"summary": "Against measurements on amorphous metals, this method's mean error, and its root-mean-square error in a change, were: density 3% high and 9% (31 cases); Young's modulus 9% low and 17% (58 cases, and 2 with no value). Over amorphous materials of all sorts, they were 1% high and 2% for 50 bond lengths, and 1% high and 13% for 53 coordination numbers. No formation energy or thermal conductivity was compared. Magnetisations were compared almost only for alloys rich in Fe, Co and Ni. The spins start parallel, so a dilute alloy can keep a moment here and really be no ferromagnet, as Co₄₅Y₅₅ did, with 0.12 T. Moduli for which DFT relaxed the atoms under strain, as here, weren't compared with measurements. In those that were, a learned potential proposed how the atoms shift, which relaxes them less fully, and so gives stiffer values. So this record's method is probably further below measured moduli, on average, than that comparison shows.", "properties": {"density": {"bar": "missed, with an error in a change of 9%, against a bar of 5.5% and 80% for predicting no change", "least_change_taken_as_resolved": "10%"}, "Young's modulus": {"bar": "unchecked", "least_change_taken_as_resolved": "22%"}}}, "atoms_in_the_cell": {"Au": 14, "Ni": 12, "Si": 10, "Zr": 66}, "density_g_per_cm3": 8.01, "youngs_modulus_gpa": 85.931, "mean_coordination": 12.176, "mean_bond_length_angstrom": 3.051, "formation_energy_ev_per_atom": -0.373, "bulk_modulus_gpa": 118.454, "shear_modulus_gpa": 31.155, "failures": [], "structure_from_the_learned_potential": {"cubic_cell_side_angstrom": 12.641, "positions_angstrom": {"Au": [[6.332, 5.681, 8.725], [2.35, 7.795, 9.435], [5.889, 0.099, 1.467], [10.401, 2.696, 2.825], [1.899, 8.528, 0.939], [0.651, 1.65, 6.494], [0.342, 1.372, 1.493], [6.146, 1.456, 6.654], [11.837, 10.047, 4.018], [11.934, 12.238, 11.703], [3.99, 7.578, 2.828], [3.523, 3.181, 5.952], [7.705, 11.581, 10.057], [6.016, 1.217, 9.627]], "Ni": [[7.262, 10.376, 2.483], [9.514, 1.881, 7.001], [11.803, 9.244, 12.171], [9.331, 0.199, 5.104], [3.409, 11.896, 4.213], [9.283, 11.948, 12.046], [0.376, 3.737, 3.097], [2.838, 10.891, 0.151], [0.01, 7.48, 4.58], [2.537, 6.996, 4.869], [4.952, 6.76, 5.193], [1.157, 12.02, 3.352]], "Si": [[9.062, 4.439, 6.482], [8.449, 5.515, 0.623], [5.908, 9.648, 10.216], [7.012, 9.721, 6.44], [11.326, 5.417, 10.65], [10.197, 7.793, 4.399], [11.679, 5.533, 3.783], [0.098, 10.309, 8.256], [3.498, 0.593, 9.294], [5.908, 8.073, 1.215]], "Zr": [[6.336, 5.484, 2.521], [11.655, 7.88, 1.965], [1.894, 0.544, 11.631], [1.331, 6.152, 2.472], [8.401, 0.081, 2.451], [11.128, 6.212, 6.502], [10.142, 10.511, 1.228], [0.604, 0.182, 9.067], [3.752, 2.669, 11.143], [1.094, 9.916, 10.864], [6.357, 8.517, 4.042], [4.052, 5.846, 0.521], [1.213, 8.174, 6.819], [8.955, 10.336, 4.449], [5.293, 8.109, 8.069], [5.205, 1.939, 3.851], [1.84, 3.637, 0.76], [11.264, 4.811, 0.987], [10.359, 1.395, 0.413], [1.088, 11.301, 5.916], [0.727, 5.554, 8.793], [0.798, 6.536, 11.928], [1.862, 9.28, 3.674], [8.105, 7.193, 6.141], [8.554, 7.878, 2.001], [4.531, 10.363, 2.127], [4.74, 11.917, 11.48], [9.034, 5.301, 3.77], [7.305, 10.155, 12.551], [9.913, 7.487, 11.849], [12.488, 2.953, 11.131], [4.831, 3.36, 8.428], [4.874, 2.837, 1.136], [1.923, 2.934, 8.634], [3.995, 9.723, 5.785], [5.616, 11.4, 8.086], [11.174, 12.536, 7.057], [9.098, 5.95, 8.985], [7.449, 1.144, 11.981], [8.336, 12.075, 7.313], [3.483, 0.389, 6.531], [8.117, 2.336, 4.836], [7.898, 2.999, 8.547], [6.252, 4.619, 5.802], [11.151, 3.477, 8.397], [7.875, 3.024, 1.629], [6.387, 4.099, 11.477], [2.937, 10.564, 8.714], [3.472, 5.877, 7.08], [6.135, 11.763, 4.751], [10.687, 9.316, 6.735], [1.08, 4.839, 5.611], [3.073, 0.366, 1.795], [9.953, 1.003, 9.868], [3.756, 5.606, 10.281], [11.692, 7.9, 9.331], [3.604, 4.667, 3.534], [9.341, 3.719, 11.31], [0.515, 10.963, 1.254], [10.535, 10.664, 9.921], [11.233, 3.137, 5.328], [1.779, 1.859, 4.032], [11.362, 0.089, 3.651], [6.781, 7.108, 11.443], [8.216, 8.888, 8.893], [4.016, 8.688, 11.787]]}}, "structure_relaxed_by_dft": {"cubic_cell_side_angstrom": 12.65, "positions_angstrom": {"Au": [[6.374, 5.668, 8.693], [2.303, 7.801, 9.387], [5.916, 0.054, 1.499], [10.421, 2.812, 2.779], [1.823, 8.565, 0.937], [0.698, 1.727, 6.537], [0.367, 1.388, 1.52], [6.201, 1.435, 6.668], [11.914, 10.172, 4.154], [11.964, 12.372, 11.67], [3.941, 7.555, 2.716], [3.551, 3.191, 5.966], [7.697, 11.591, 10.06], [6.025, 1.199, 9.615]], "Ni": [[7.157, 10.337, 2.444], [9.427, 1.863, 6.955], [12.037, 8.678, 12.291], [9.329, 0.106, 5.109], [3.448, 11.856, 4.25], [9.293, 12.003, 12.05], [0.356, 3.734, 3.055], [2.824, 10.881, 0.047], [12.6, 7.51, 4.609], [2.546, 6.992, 4.833], [4.955, 6.555, 4.991], [1.149, 12.05, 3.437]], "Si": [[9.053, 4.418, 6.463], [8.452, 5.528, 0.665], [5.869, 9.692, 10.26], [7.013, 9.728, 6.445], [11.342, 5.444, 10.634], [10.136, 7.81, 4.424], [11.699, 5.505, 3.796], [0.095, 10.363, 8.3], [3.46, 0.598, 9.303], [5.934, 8.133, 1.196]], "Zr": [[6.341, 5.564, 2.566], [11.665, 7.953, 2.107], [1.925, 0.537, 11.718], [1.299, 6.15, 2.391], [8.454, 12.649, 2.374], [11.074, 6.239, 6.456], [10.225, 10.386, 1.043], [0.622, 0.277, 9.089], [3.805, 2.708, 11.156], [0.961, 9.948, 10.965], [6.24, 8.488, 4.082], [4.075, 5.81, 0.495], [1.185, 8.144, 6.808], [8.952, 10.295, 4.355], [5.369, 8.109, 8.13], [5.198, 1.871, 3.806], [1.821, 3.674, 0.749], [11.297, 4.908, 0.947], [10.387, 1.415, 0.451], [1.169, 11.31, 6.005], [0.601, 5.594, 8.596], [0.975, 6.444, 11.822], [1.898, 9.315, 3.707], [8.068, 7.171, 6.148], [8.545, 7.932, 2.016], [4.487, 10.333, 2.124], [4.78, 11.96, 11.542], [9.046, 5.308, 3.745], [7.355, 10.161, 12.544], [9.822, 7.515, 11.798], [12.497, 2.98, 11.139], [4.872, 3.398, 8.445], [4.831, 2.774, 1.097], [1.981, 3.092, 8.684], [3.945, 9.63, 5.933], [5.555, 11.397, 8.1], [11.201, 12.621, 7.078], [9.12, 5.979, 8.994], [7.432, 1.166, 12.01], [8.346, 12.061, 7.332], [3.493, 0.425, 6.545], [8.15, 2.251, 4.762], [7.927, 3.005, 8.618], [6.287, 4.525, 5.726], [11.121, 3.444, 8.415], [7.803, 3.008, 1.699], [6.469, 4.143, 11.51], [2.922, 10.548, 8.923], [3.528, 5.925, 7.077], [6.053, 11.759, 4.748], [10.695, 9.376, 6.71], [1.144, 4.855, 5.57], [3.059, 0.306, 1.864], [9.938, 1.036, 9.875], [3.797, 5.624, 10.257], [11.647, 7.957, 9.351], [3.599, 4.628, 3.496], [9.406, 3.738, 11.372], [0.49, 11.034, 1.274], [10.542, 10.785, 9.914], [11.251, 3.148, 5.35], [1.808, 1.892, 4.037], [11.345, 0.175, 3.656], [6.799, 7.142, 11.427], [8.27, 8.912, 9.002], [3.985, 8.656, 11.821]]}}, "run_times": ["tight r²SCAN relaxation in our DFT code, 6 runs (98 to 102 atoms): 41 to 202 s each on 16 vCPUs (AMD EPYC, Intel Xeon).", "r²SCAN relaxations in our DFT code at a strain of each sign, 17 runs (98 to 102 atoms): 87 to 188 s each on 16 vCPUs (AMD EPYC, Intel Xeon)."]}